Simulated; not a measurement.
{"formula": "MoO(P2O7)", "space_group": "Pnma", "property": "electric field gradients and quadrupole couplings", "method": {"name": "r²SCAN", "program": "dft", "known_error": "In our tests on 74 crystals, 83 quadrupole couplings of various elements lay typically 10% from the measured ones, and within 25% four times in five, though small ones can be far off."}, "notes": ["The gradients are for atoms at rest. Vzz is the tensor's principal value of largest size. A coupling is the size of eQVzz/h, for the isotope's tabulated quadrupole moment Q (Stone, IAEA, INDC(NDS)-0833, 2021). A site's number counts its element's sites in the structure's order.", "The remaining notes are on the crystal's structure and ground state.", "The gap in r²SCAN is typically 20 to 30% too narrow, by our tests."], "caution": "Some of these results are doubtful; see the notes after them.", "values": {"sites": {"Mo": {"Vzz_1e21_V_per_m2": -5.89, "asymmetry": 0.94, "isotope": "95Mo", "quadrupole_coupling_size_MHz": 3.13, "highest_NQR_line_MHz": 0.836}, "P1": {"Vzz_1e21_V_per_m2": 3.81, "asymmetry": 0.85}, "P2": {"Vzz_1e21_V_per_m2": -7.33, "asymmetry": 0.48}, "O1": {"Vzz_1e21_V_per_m2": 7.69, "asymmetry": 0.11, "Vzz_axis": "towards a neighbouring P", "isotope": "17O", "quadrupole_coupling_size_MHz": 4.76, "highest_NQR_line_MHz": 1.42}, "O2": {"Vzz_1e21_V_per_m2": 9.9, "asymmetry": 0.07, "Vzz_axis": "towards a neighbouring P", "isotope": "17O", "quadrupole_coupling_size_MHz": 6.13, "highest_NQR_line_MHz": 1.84}, "O3": {"Vzz_1e21_V_per_m2": 15.0, "asymmetry": 0.14, "Vzz_axis": "at 14° to its shortest bond (to P)", "isotope": "17O", "quadrupole_coupling_size_MHz": 9.3, "highest_NQR_line_MHz": 2.78}, "O4": {"Vzz_1e21_V_per_m2": -5.58, "asymmetry": 0.06, "Vzz_axis": "towards a neighbouring Mo", "isotope": "17O", "quadrupole_coupling_size_MHz": 3.45, "highest_NQR_line_MHz": 1.03}, "O5": {"Vzz_1e21_V_per_m2": 10.7, "asymmetry": 0.16, "Vzz_axis": "towards a neighbouring P", "isotope": "17O", "quadrupole_coupling_size_MHz": 6.62, "highest_NQR_line_MHz": 1.98}, "O6": {"Vzz_1e21_V_per_m2": 10.2, "asymmetry": 0.33, "Vzz_axis": "towards a neighbouring P", "isotope": "17O", "quadrupole_coupling_size_MHz": 6.29, "highest_NQR_line_MHz": 1.85}}}, "structure": {"cell": {"a": 10.708, "b": 5.213, "c": 9.882}, "sites": [["Mo", "4c", 0.1951, 0.25, 0.1257], ["P", "4c", 0.0025, 0.25, 0.8232], ["P", "4c", 0.1288, 0.25, 0.5447], ["O", "4c", 0.0241, 0.25, 0.4512], ["O", "4c", 0.075, 0.25, 0.9517], ["O", "4c", 0.0992, 0.25, 0.7033], ["O", "4c", 0.2863, 0.25, 0.2618], ["O", "8d", 0.0793, 0.512, 0.1949], ["O", "8d", 0.2192, 0.0159, 0.5309]], "relaxed_in": "r²SCAN", "starting_structure": "a calculated one from the Alexandria database"}, "ground_state": {"method": "r²SCAN", "program": "dft", "energy_above_hull_meV_per_atom": 22, "magnetic_order": "none"}, "notes_on_the_results": {"notes": ["By Löwdin's projections, O3's p orbital along the axis of Vzz holds 1.48 electrons, and the two across it 1.82 each on average; O5's p orbital along the axis of Vzz holds 1.53 electrons, and the two across it 1.75 each on average; O6's p orbital along the axis of Vzz holds 1.51 electrons, and the two across it 1.73 each on average. These counts move charge from anions to cations, so they compare only between sites with like neighbours, and to about 0.03 electron. In our tests such counts followed large changes of a gradient, but not always those of about 10%.", "Where the asymmetry is near 1, Vzz's sign and axis say little.", "The remaining notes are on the crystal's structure and ground state.", "The crystal's relaxation began in space group P2_12_12_1 with 44 atoms in the primitive cell, and ended within 0.03 Å of the higher symmetry of space group Pnma.", "The crystal lies 22 meV per atom above another structure of this formula, one from the Materials Project in space group P2_12_12."]}, "run_times": {"this_property": ["r²SCAN single point with electric field gradients (44 atoms, 72 k-points): 16 s on 16 vCPUs (Intel Xeon).", "r²SCAN single point (44 atoms, 72 k-points): 24 s on 16 vCPUs (AMD EPYC).", "Together these used 11 vCPU-minutes."]}}